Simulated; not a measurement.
{"material": "amorphous SiO₂/largely crystalline HfO₂ with an oxide layer of 50% Ce and 50% Nb", "family": "dipole layers between amorphous silica and largely crystalline hafnia", "design": {"dopant": "Nb", "codopant": "Ce", "share": 50}, "added_cations_1e14_per_cm2": {"Ce": 3.63, "Nb": 3.63}, "method": "Learned potentials made this structure. NEP89 quenched the two films, and PET-MAD relaxed them, and then, with every mass set to 25 u, melted the middle of the stack at 5000 K, held it at 3200 K for 4.5 ps, cooled it to 1400 K in 9 ps and then to 100 K, and relaxed it. r²SCAN at 500 eV (PAW, Γ point, dipole correction) then relaxed it for up to 12 steps, towards 0.12 eV/Å. Atoms tagged 0 stayed where the potentials put them, and those tagged 2 moved as one body. The undoped stacks' and crystalline oxides' values were calculated beforehand in the DFT code, with the same PAW files. A threshold shift is the vacuum step of a blank, which is the same stack with a layer of HfO₂, less this stack's.", "check_against_measurements": "This method missed its check: for six elements, differences between mean shifts were 0.32 V off, where 0.25 was allowed and predicting no change gives 0.44. That supports a large change's direction, and not its size. The other quantities are unchecked. No measured shift was compared for Ce. No measured shift was compared for Nb.", "limits": "There is no silicon channel, gate metal or fixed charge, and the layer was put at the interface by hand. The potentials have no explicit long-range electrostatics. PET-MAD's energies favour large dipoles more than r²SCAN's do, so it probably exaggerates differences between layers. The slab's free faces can set its gap. The melt's height is fixed by an assumed volume for each oxide, which the added thickness mostly repeats.", "note": "This is one small glass. Its step scatters from glass to glass by 0.6 to 1.2 V, depending on the layer, so only the mean of many is a prediction. A state's shares are as the DFT code divides it among the atoms, and another division would give other shares.", "zero_of_the_shifts": "The blank only adds HfO₂ to HfO₂, which should shift nothing, yet its vacuum step lies 0.26 ± 0.05 V from that of the stack with no layer, for an unknown cause. So the zero of these shifts is unsure by about that much, and those from the blank were mostly more negative than the measured ones.", "threshold_shift_of_all_cells_V": {"mean": -0.477, "standard_error": 0.052, "cells": 123, "mean_from_the_stack_with_no_layer": -0.204}, "r2SCAN": {"vacuum_step_hafnia_less_silica_eV": -0.187, "slab_gap_eV": 0.512, "highest_filled_state_shares": {"Si": 0.0, "O": 0.96, "Hf": 0.04, "Nb": 0.0, "Ce": 0.0}, "lowest_empty_state_shares": {"Si": 0.0, "O": 0.04, "Hf": 0.0, "Nb": 0.0, "Ce": 0.96}, "threshold_shift_V": -1.205, "largest_force_left_eV_per_angstrom": 0.561, "dopants": {"Ce": {"effective_coordination_number": 3.87, "oxygen_bond_angstrom": 2.145, "share_of_its_oxygens_on_Si": 0.5, "share_of_its_oxygens_on_Hf": 0.36}, "Nb": {"effective_coordination_number": 4.96, "oxygen_bond_angstrom": 1.942, "share_of_its_oxygens_on_Si": 0.11, "share_of_its_oxygens_on_Hf": 0.68}}, "Si_O_Si_bridges": 43, "oxygens_on_one_Si": 10, "O_O_bonds": 0}, "structure_from_the_learned_potentials": {"cell_angstrom": [10.5, 10.5, 30.0], "elements": "Si O O O O O O O O O Si Si O Si O O O O O Si O O Si Si Si O O Si O O O O O Si Si Si Si O O O Si O Si O O Si O Si O O O O O O O Si Si O O Si O Si Si O O Si O O O O O Si Hf Hf O Hf Hf O O O Hf O Hf O O O O O O O O O O O Hf Hf O O O O O O O O O O O Hf O O O Hf O Hf Hf O Hf O O Hf O Hf Hf O O Hf O O Hf O O Hf Hf O Hf O O O Hf O Hf O O Hf O O O O O O Nb O Nb O O O O O O O O Nb Ce Nb Ce Ce Ce O O O", "tags": "01001000000011111010000110011010001111010101011010101011001001100001111011121212221222222221112211222112122112121211121212221112211121211112122111111111111111111111111111", "positions_angstrom": [[1.001, 0.464, 6.393], [0.665, 9.238, 10.278], [0.733, 9.462, 5.767], [10.414, 1.648, 6.052], [0.618, 7.443, 12.289], [9.079, 9.995, 8.73], [3.467, 5.588, 7.606], [7.79, 6.24, 5.405], [2.524, 7.428, 5.78], [0.857, 7.606, 7.718], [3.625, 1.691, 6.857], [9.263, 5.832, 5.988], [4.745, 9.245, 14.858], [0.777, 4.002, 14.752], [2.873, 9.818, 12.476], [6.605, 1.536, 12.655], [7.145, 6.523, 11.804], [1.061, 4.887, 7.955], [7.978, 1.35, 17.67], [0.24, 6.236, 8.348], [2.949, 3.075, 7.344], [9.174, 3.035, 8.085], [0.988, 7.881, 6.116], [7.979, 5.192, 11.428], [3.731, 3.092, 10.807], [4.939, 6.402, 5.457], [7.831, 2.153, 6.027], [9.678, 1.58, 14.219], [0.48, 6.567, 9.906], [4.55, 7.909, 7.537], [4.822, 2.082, 10.102], [6.599, 3.22, 8.085], [0.977, 0.293, 7.999], [2.572, 4.368, 8.218], [7.793, 2.334, 11.941], [0.048, 10.413, 9.256], [10.322, 6.176, 12.95], [7.392, 8.959, 10.587], [10.41, 6.859, 5.395], [4.402, 1.402, 14.18], [3.802, 6.824, 6.572], [7.915, 2.314, 10.319], [9.294, 2.764, 6.461], [7.899, 4.816, 9.84], [5.089, 1.95, 6.189], [6.382, 7.776, 11.131], [2.989, 4.08, 9.738], [7.906, 3.385, 9.062], [0.867, 5.097, 13.567], [3.947, 0.714, 8.09], [2.792, 7.828, 10.799], [9.305, 6.053, 7.612], [0.065, 1.154, 10.256], [6.349, 5.993, 7.567], [4.462, 3.969, 11.94], [3.783, 8.989, 11.433], [7.565, 9.588, 9.061], [6.233, 4.165, 5.63], [2.568, 2.212, 11.515], [6.339, 5.727, 5.96], [6.504, 0.295, 8.835], [4.956, 0.648, 9.343], [1.168, 7.746, 10.791], [2.498, 0.951, 5.945], [7.126, 8.416, 8.042], [6.422, 2.822, 6.498], [9.533, 4.225, 5.736], [7.469, 3.919, 12.33], [5.626, 7.165, 9.834], [9.252, 6.618, 14.047], [4.36, 9.961, 10.262], [5.906, 7.376, 8.272], [0.512, 0.016, 19.375], [8.706, 8.413, 20.47], [0.227, 0.463, 17.323], [8.845, 7.08, 24.176], [5.303, 8.474, 16.646], [1.841, 8.334, 22.592], [0.575, 0.747, 14.08], [1.845, 0.36, 22.786], [3.594, 9.746, 23.075], [5.344, 8.334, 22.594], [5.314, 5.194, 16.968], [0.097, 5.93, 24.599], [3.594, 3.123, 24.546], [8.844, 5.608, 22.79], [0.094, 8.37, 24.548], [5.342, 3.084, 22.59], [7.09, 3.122, 24.546], [7.094, 8.373, 24.551], [3.595, 0.683, 24.6], [7.279, 9.081, 16.43], [3.576, 3.775, 20.826], [0.822, 4.745, 16.211], [3.594, 4.495, 23.075], [0.094, 9.745, 23.078], [4.062, 4.578, 15.397], [9.144, 9.519, 18.733], [0.095, 3.122, 24.544], [7.093, 0.683, 24.605], [1.845, 3.085, 22.59], [7.081, 4.44, 20.948], [10.399, 9.446, 20.958], [3.595, 5.932, 24.602], [1.184, 3.704, 18.499], [8.843, 8.334, 22.594], [5.346, 0.359, 22.786], [2.861, 7.486, 18.527], [6.388, 6.548, 18.17], [5.343, 5.609, 22.787], [1.222, 6.516, 18.5], [7.094, 9.745, 23.08], [6.207, 4.012, 18.624], [1.846, 7.08, 24.174], [5.351, 8.38, 20.504], [8.937, 6.196, 16.691], [3.683, 0.124, 18.851], [8.843, 0.358, 22.791], [4.024, 9.885, 20.793], [5.345, 1.83, 24.174], [10.345, 1.706, 20.258], [8.844, 1.831, 24.175], [5.344, 7.08, 24.176], [7.092, 5.934, 24.6], [2.222, 1.259, 19.722], [2.493, 3.547, 16.922], [2.043, 9.259, 19.063], [0.095, 0.683, 24.6], [1.845, 1.832, 24.173], [0.073, 4.21, 20.997], [8.595, 0.782, 15.107], [1.684, 3.1, 20.408], [7.093, 4.496, 23.075], [7.124, 9.519, 20.935], [0.095, 4.496, 23.074], [7.614, 8.696, 13.851], [7.153, 1.93, 20.551], [9.118, 6.666, 19.34], [8.84, 2.922, 20.522], [1.847, 5.61, 22.783], [10.3, 5.328, 17.978], [3.59, 8.374, 24.545], [8.843, 3.084, 22.591], [5.52, 3.073, 20.412], [3.026, 1.614, 17.109], [7.037, 7.024, 20.674], [6.268, 3.432, 16.08], [9.681, 8.734, 15.946], [3.371, 9.476, 17.005], [3.781, 4.495, 17.985], [8.205, 7.417, 15.454], [5.055, 1.689, 18.946], [9.095, 10.196, 16.905], [2.052, 3.012, 14.87], [9.197, 1.767, 12.628], [9.913, 3.11, 14.708], [3.968, 7.018, 20.034], [5.186, 8.38, 12.072], [9.528, 5.396, 11.776], [6.395, 6.765, 15.64], [4.056, 6.922, 16.977], [6.326, 2.046, 17.427], [4.975, 3.414, 13.939], [7.447, 5.666, 19.399], [1.222, 0.724, 11.976], [3.058, 0.322, 15.365], [6.499, 10.297, 14.164], [5.596, 0.695, 16.45], [5.218, 9.14, 18.606], [8.82, 4.193, 18.892]]}, "structure_after_r2SCAN": {"cell_angstrom": [10.5, 10.5, 30.0], "elements": "Si O O O O O O O O O Si Si O Si O O O O O Si O O Si Si Si O O Si O O O O O Si Si Si Si O O O Si O Si O O Si O Si O O O O O O O Si Si O O Si O Si Si O O Si O O O O O Si Hf Hf O Hf Hf O O O Hf O Hf O O O O O O O O O O O Hf Hf O O O O O O O O O O O Hf O O O Hf O Hf Hf O Hf O O Hf O Hf Hf O O Hf O O Hf O O Hf Hf O Hf O O O Hf O Hf O O Hf O O O O O O Nb O Nb O O O O O O O O Nb Ce Nb Ce Ce Ce O O O", "tags": "01001000000011111010000110011010001111010101011010101011001001100001111011121212221222222221112211222112122112121211121212221112211121211112122111111111111111111111111111", "positions_angstrom": [[1.001, 0.464, 6.393], [0.691, 9.27, 10.228], [0.733, 9.462, 5.767], [10.414, 1.648, 6.052], [0.56, 7.641, 12.257], [9.079, 9.995, 8.73], [3.467, 5.588, 7.606], [7.79, 6.24, 5.405], [2.524, 7.428, 5.78], [0.857, 7.606, 7.718], [3.625, 1.691, 6.857], [9.263, 5.832, 5.988], [4.849, 9.562, 15.058], [0.813, 4.365, 14.879], [2.873, 9.838, 12.44], [6.642, 1.597, 12.642], [7.183, 6.558, 11.798], [1.061, 4.887, 7.955], [7.865, 1.72, 17.731], [0.24, 6.236, 8.348], [2.949, 3.075, 7.344], [9.174, 3.035, 8.085], [0.988, 7.881, 6.116], [8.06, 5.249, 11.443], [3.74, 3.093, 10.813], [4.939, 6.402, 5.457], [7.831, 2.153, 6.027], [9.778, 1.87, 14.208], [0.46, 6.588, 9.909], [4.55, 7.909, 7.537], [4.815, 2.07, 10.107], [6.599, 3.22, 8.085], [0.977, 0.293, 7.999], [2.572, 4.368, 8.218], [7.818, 2.394, 11.933], [0.042, 10.439, 9.254], [10.304, 6.422, 13.036], [7.384, 8.966, 10.583], [10.41, 6.859, 5.395], [4.462, 1.682, 14.292], [3.802, 6.824, 6.572], [7.907, 2.322, 10.315], [9.294, 2.764, 6.461], [8.006, 4.818, 9.861], [5.089, 1.95, 6.189], [6.375, 7.784, 11.127], [2.965, 4.053, 9.737], [7.906, 3.385, 9.062], [0.943, 5.521, 13.762], [3.947, 0.714, 8.09], [2.781, 7.834, 10.782], [9.305, 6.053, 7.612], [0.07, 1.17, 10.271], [6.349, 5.993, 7.567], [4.472, 4.013, 11.899], [3.789, 8.98, 11.42], [7.565, 9.588, 9.061], [6.233, 4.165, 5.63], [2.585, 2.196, 11.528], [6.339, 5.727, 5.96], [6.504, 0.295, 8.835], [4.958, 0.643, 9.343], [1.157, 7.787, 10.762], [2.498, 0.951, 5.945], [7.126, 8.416, 8.042], [6.422, 2.822, 6.498], [9.533, 4.225, 5.736], [7.506, 3.979, 12.326], [5.64, 7.15, 9.829], [9.238, 6.948, 14.09], [4.38, 9.939, 10.248], [5.906, 7.376, 8.272], [0.472, 0.532, 19.545], [8.651, 8.9, 20.628], [0.142, 1.083, 17.51], [8.782, 7.605, 24.328], [5.423, 8.803, 16.91], [1.779, 8.86, 22.744], [0.688, 1.048, 14.106], [1.782, 0.885, 22.938], [3.531, 10.272, 23.228], [5.281, 8.86, 22.746], [5.356, 5.628, 16.84], [0.034, 6.456, 24.752], [3.531, 3.649, 24.699], [8.782, 6.133, 22.942], [0.031, 8.895, 24.7], [5.28, 3.609, 22.742], [7.027, 3.648, 24.698], [7.031, 8.898, 24.703], [3.533, 1.209, 24.752], [7.319, 9.571, 16.506], [3.515, 4.298, 20.929], [0.62, 4.902, 16.401], [3.532, 5.02, 23.227], [0.031, 10.27, 23.23], [4.668, 5.354, 14.862], [9.132, 9.954, 18.852], [0.032, 3.647, 24.697], [7.03, 1.208, 24.757], [1.782, 3.61, 22.742], [7.011, 4.964, 21.068], [10.338, 9.956, 21.098], [3.532, 6.458, 24.755], [1.153, 4.25, 18.762], [8.78, 8.86, 22.746], [5.283, 0.884, 22.938], [2.795, 8.011, 18.497], [6.394, 7.029, 18.14], [5.28, 6.134, 22.939], [1.163, 7.044, 18.459], [7.031, 10.27, 23.232], [6.079, 4.552, 18.707], [1.783, 7.605, 24.326], [5.275, 8.87, 20.659], [9.011, 6.675, 16.783], [3.666, 0.56, 18.994], [8.78, 0.884, 22.943], [3.957, 10.378, 20.922], [5.282, 2.355, 24.326], [10.301, 2.209, 20.456], [8.781, 2.356, 24.327], [5.281, 7.605, 24.328], [7.03, 6.459, 24.752], [2.183, 1.791, 19.8], [2.218, 3.602, 17.175], [1.983, 9.776, 19.15], [0.032, 1.208, 24.753], [1.782, 2.357, 24.326], [0.0, 4.736, 21.146], [8.694, 1.192, 15.18], [1.615, 3.572, 20.641], [7.03, 5.021, 23.227], [7.082, 10.003, 21.083], [0.032, 5.021, 23.227], [7.74, 9.123, 13.926], [7.093, 2.459, 20.597], [9.06, 7.121, 19.484], [8.789, 3.441, 20.678], [1.784, 6.135, 22.936], [10.258, 5.791, 18.137], [3.527, 8.899, 24.698], [8.78, 3.61, 22.744], [5.457, 3.598, 20.544], [2.863, 1.722, 17.206], [6.936, 7.522, 20.723], [6.271, 3.762, 16.142], [9.74, 9.22, 16.07], [3.452, 9.69, 17.196], [3.776, 4.585, 17.463], [8.314, 7.881, 15.522], [4.915, 2.225, 19.087], [9.1, 10.668, 17.064], [2.166, 3.496, 15.078], [9.238, 1.88, 12.628], [10.032, 3.425, 14.544], [3.903, 7.56, 20.017], [5.158, 8.334, 12.064], [9.571, 5.489, 11.92], [6.526, 7.228, 15.717], [4.086, 7.244, 17.072], [6.232, 2.499, 17.584], [5.159, 3.722, 13.896], [7.363, 6.15, 19.47], [1.223, 0.736, 12.001], [3.18, 0.525, 15.472], [6.584, 10.663, 14.36], [5.443, 1.14, 16.651], [5.336, 9.668, 18.779], [8.723, 4.658, 19.003]]}, "run_times": ["melt and quench of 2 cells with the learned potential PET-MAD, 64 runs (170 atoms): 2,594 to 6,460 s each on 4 vCPUs (AMD EPYC, Intel Xeon).", "r²SCAN relaxation, 128 runs (170 atoms): 470 to 13,228 s each on 16 vCPUs (AMD EPYC, Intel Xeon).", "HSE06 single point, 4 runs (170 atoms): 803 to 1,091 s each on 16 vCPUs (AMD EPYC)."]}